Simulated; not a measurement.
{"material": "amorphous SiO₂/largely crystalline HfO₂ with an oxide layer of 75% Sr and 25% Ti", "family": "dipole layers between amorphous silica and largely crystalline hafnia", "design": {"dopant": "Ti", "codopant": "Sr", "share": 75}, "added_cations_1e14_per_cm2": {"Sr": 5.44, "Ti": 1.81}, "method": "Learned potentials made this structure. NEP89 quenched the two films, and PET-MAD relaxed them, and then, with every mass set to 25 u, melted the middle of the stack at 5000 K, held it at 3200 K for 4.5 ps, cooled it to 1400 K in 9 ps and then to 100 K, and relaxed it. r²SCAN at 500 eV (PAW, Γ point, dipole correction) then relaxed it for up to 12 steps, towards 0.12 eV/Å. Atoms tagged 0 stayed where the potentials put them, and those tagged 2 moved as one body. The undoped stacks' and crystalline oxides' values were calculated beforehand in the DFT code, with the same PAW files. A threshold shift is the vacuum step of a blank, which is the same stack with a layer of HfO₂, less this stack's.", "check_against_measurements": "This method missed its check: for six elements, differences between mean shifts were 0.32 V off, where 0.25 was allowed and predicting no change gives 0.44. That supports a large change's direction, and not its size. The other quantities are unchecked. Measured with Sr alone, in other stacks: the most negative of five caps of unknown dose (Kirsch et al., Applied Physics Letters, 2008), whose shifts were 0.25 to 0.6 V in size (Sivasubramani et al., VLSI Symposium 2007). Measured with Ti alone, in other stacks: about +0.25 V for 1 nm of its oxide (Maeng et al., Applied Physics Letters 96, 082905, 2010).", "limits": "There is no silicon channel, gate metal or fixed charge, and the layer was put at the interface by hand. The potentials have no explicit long-range electrostatics. PET-MAD's energies favour large dipoles more than r²SCAN's do, so it probably exaggerates differences between layers. The slab's free faces can set its gap. The melt's height is fixed by an assumed volume for each oxide, which the added thickness mostly repeats.", "note": "This is one small glass. Its step scatters from glass to glass by 0.6 to 1.2 V, depending on the layer, so only the mean of many is a prediction. A state's shares are as the DFT code divides it among the atoms, and another division would give other shares.", "zero_of_the_shifts": "The blank only adds HfO₂ to HfO₂, which should shift nothing, yet its vacuum step lies 0.26 ± 0.05 V from that of the stack with no layer, for an unknown cause. So the zero of these shifts is unsure by about that much, and those from the blank were mostly more negative than the measured ones.", "threshold_shift_of_all_cells_V": {"mean": -0.927, "standard_error": 0.08, "cells": 128, "mean_from_the_stack_with_no_layer": -0.662}, "r2SCAN": {"vacuum_step_hafnia_less_silica_eV": 1.385, "slab_gap_eV": 2.781, "highest_filled_state_shares": {"O": 0.92, "Si": 0.0, "Hf": 0.04, "Sr": 0.01, "Ti": 0.03}, "lowest_empty_state_shares": {"O": 0.68, "Si": 0.3, "Hf": 0.0, "Sr": 0.02, "Ti": 0.0}, "threshold_shift_V": -3.062, "largest_force_left_eV_per_angstrom": 0.063, "dopants": {"Sr": {"effective_coordination_number": 5.03, "oxygen_bond_angstrom": 2.508, "share_of_its_oxygens_on_Si": 0.58, "share_of_its_oxygens_on_Hf": 0.42}, "Ti": {"effective_coordination_number": 4.42, "oxygen_bond_angstrom": 1.885, "share_of_its_oxygens_on_Si": 0.11, "share_of_its_oxygens_on_Hf": 0.67}}, "Si_O_Si_bridges": 42, "oxygens_on_one_Si": 12, "O_O_bonds": 0}, "structure_from_the_learned_potentials": {"cell_angstrom": [10.5, 10.5, 29.0], "elements": "O O O O Si O O Si Si Si O O Si O O O O Si Si O O O O O Si Si O Si O O O O O Si Si Si O Si Si Si Si O O O O O O Si O O O O O O O O O O Si Si Si O O Si O O Si O O O Si O O O Hf O O Hf O O O Hf O O Hf O Hf Hf O O O O Hf Hf Hf O O O Hf Hf O O O O O O O Hf Hf Hf Hf O O Hf Hf O O O O Hf O O Hf Hf O Hf O Hf O O O Hf O O O O O O Hf O O O O O Sr O O O O Sr O O Sr Sr O Sr O O Ti O Ti Sr", "tags": "010010111110011101101110100110101000000001110010011010100001000001101110212112121222212221121112211222222211111112221111121121121212121222221211111111111111111111", "positions_angstrom": [[6.782, 2.084, 7.394], [8.825, 8.886, 10.604], [2.41, 1.189, 8.192], [6.141, 0.869, 5.155], [3.61, 3.33, 16.548], [6.708, 7.78, 6.423], [6.509, 7.143, 15.376], [1.42, 1.246, 12.125], [10.273, 5.056, 9.725], [0.105, 6.76, 13.831], [3.064, 4.303, 12.251], [4.824, 8.987, 5.276], [7.979, 6.825, 6.841], [4.876, 2.273, 11.862], [4.832, 6.17, 9.614], [1.145, 4.654, 10.534], [10.348, 5.186, 8.077], [2.614, 0.4, 9.574], [8.622, 7.469, 9.824], [9.706, 1.882, 7.797], [2.427, 0.559, 13.152], [0.685, 5.397, 13.042], [9.911, 6.592, 10.199], [5.014, 4.557, 7.592], [5.214, 0.806, 11.135], [10.426, 5.354, 6.461], [1.465, 5.712, 6.009], [1.389, 4.297, 12.111], [2.073, 9.386, 9.28], [2.702, 5.34, 8.287], [9.141, 4.046, 10.131], [10.083, 3.88, 5.905], [1.887, 1.396, 10.584], [9.359, 0.531, 8.631], [7.016, 2.098, 5.782], [4.957, 0.007, 5.883], [5.346, 5.989, 5.333], [6.513, 0.741, 8.252], [1.21, 9.049, 7.915], [5.143, 7.518, 5.943], [9.977, 2.309, 6.251], [7.256, 6.704, 10.401], [8.361, 10.418, 12.696], [0.949, 2.766, 12.527], [9.336, 6.486, 5.966], [7.905, 10.429, 8.27], [4.056, 0.136, 10.21], [2.366, 6.455, 7.16], [0.948, 1.643, 5.916], [5.504, 10.352, 12.343], [6.229, 1.228, 9.809], [7.331, 5.355, 7.03], [0.246, 0.103, 11.999], [8.602, 1.874, 5.442], [4.118, 3.63, 9.876], [1.222, 7.476, 7.705], [6.362, 3.542, 5.382], [3.753, 7.246, 6.806], [2.174, 0.802, 6.596], [5.736, 6.38, 10.974], [5.979, 4.816, 6.311], [10.334, 9.829, 8.19], [5.356, 10.391, 7.481], [4.13, 4.898, 8.908], [1.809, 9.721, 6.568], [5.193, 7.426, 11.992], [4.378, 3.771, 11.507], [3.577, 0.885, 5.775], [9.252, 0.905, 10.183], [8.766, 5.373, 16.484], [9.245, 10.3, 11.404], [8.545, 7.534, 8.161], [7.669, 5.564, 22.019], [0.326, 4.52, 18.847], [2.417, 6.683, 22.315], [4.196, 0.844, 18.464], [9.25, 0.843, 16.458], [9.419, 1.431, 22.317], [2.502, 9.258, 19.208], [7.667, 8.09, 21.827], [3.416, 7.038, 17.616], [4.167, 4.099, 23.415], [4.159, 2.842, 21.832], [5.918, 8.055, 23.778], [2.417, 1.434, 22.317], [8.881, 8.769, 15.909], [5.919, 6.681, 22.31], [4.167, 9.348, 23.413], [2.42, 5.249, 23.845], [6.954, 1.866, 17.861], [5.721, 9.555, 19.99], [0.664, 8.089, 21.829], [7.326, 8.203, 19.623], [6.004, 0.055, 17.961], [1.918, 7.86, 16.342], [5.921, 5.247, 23.839], [0.666, 2.84, 21.834], [2.948, 1.84, 16.388], [4.076, 2.508, 19.664], [5.918, 1.432, 22.315], [9.418, 2.804, 23.787], [2.415, 8.056, 23.785], [5.918, 10.496, 23.842], [2.419, 10.498, 23.843], [4.167, 0.317, 22.023], [7.667, 2.839, 21.831], [5.572, 8.344, 18.018], [4.884, 8.177, 16.16], [9.241, 5.726, 18.432], [0.775, 8.223, 19.729], [2.205, 5.449, 18.466], [3.384, 7.641, 14.865], [0.741, 6.964, 18.07], [0.667, 9.345, 23.414], [7.668, 9.344, 23.412], [9.418, 10.494, 23.843], [4.527, 3.533, 17.952], [0.68, 8.112, 13.185], [5.918, 1.904, 20.268], [7.7, 2.528, 19.598], [9.382, 7.011, 20.143], [7.668, 0.315, 22.025], [4.229, 8.133, 19.616], [2.302, 0.322, 17.724], [9.417, 8.053, 23.781], [0.803, 2.708, 19.663], [2.601, 3.955, 19.733], [7.669, 4.098, 23.412], [5.849, 6.879, 20.185], [9.417, 5.247, 23.841], [0.889, 1.67, 18.063], [0.668, 4.096, 23.418], [2.396, 1.485, 20.231], [5.917, 2.807, 23.783], [7.825, 9.893, 18.532], [0.668, 0.313, 22.024], [0.67, 5.562, 22.025], [2.416, 2.806, 23.789], [9.42, 6.68, 22.312], [4.159, 8.092, 21.829], [9.467, 1.851, 20.168], [4.167, 5.566, 22.024], [7.867, 4.362, 18.967], [10.276, 9.688, 19.092], [4.386, 1.093, 14.545], [0.625, 6.718, 15.367], [3.307, 9.528, 16.472], [2.496, 4.496, 16.741], [2.511, 6.81, 20.165], [10.254, 10.276, 14.46], [5.807, 10.004, 15.969], [8.022, 7.276, 17.934], [7.116, 3.7, 9.51], [6.686, 3.966, 16.641], [8.949, 6.816, 13.972], [6.997, 8.574, 13.242], [5.686, 4.788, 11.556], [4.703, 3.4, 15.354], [8.295, 7.044, 15.814], [0.844, 9.566, 16.657], [9.4, 9.94, 17.367], [2.976, 8.515, 12.634]]}, "structure_after_r2SCAN": {"cell_angstrom": [10.5, 10.5, 29.0], "elements": "O O O O Si O O Si Si Si O O Si O O O O Si Si O O O O O Si Si O Si O O O O O Si Si Si O Si Si Si Si O O O O O O Si O O O O O O O O O O Si Si Si O O Si O O Si O O O Si O O O Hf O O Hf O O O Hf O O Hf O Hf Hf O O O O Hf Hf Hf O O O Hf Hf O O O O O O O Hf Hf Hf Hf O O Hf Hf O O O O Hf O O Hf Hf O Hf O Hf O O O Hf O O O O O O Hf O O O O O Sr O O O O Sr O O Sr Sr O Sr O O Ti O Ti Sr", "tags": "010010111110011101101110100110101000000001110010011010100001000001101110212112121222212221121112211222222211111112221111121121121212121222221211111111111111111111", "positions_angstrom": [[6.782, 2.084, 7.394], [8.836, 8.811, 10.571], [2.41, 1.189, 8.192], [6.141, 0.869, 5.155], [3.819, 2.956, 16.391], [6.708, 7.78, 6.423], [6.627, 6.719, 15.266], [1.498, 1.086, 12.084], [10.288, 4.97, 9.716], [0.1, 6.583, 13.672], [3.058, 4.191, 12.202], [4.824, 8.987, 5.276], [7.979, 6.825, 6.841], [4.886, 2.196, 11.804], [4.815, 6.152, 9.662], [1.163, 4.502, 10.471], [10.348, 5.186, 8.077], [2.7, 0.36, 9.548], [8.644, 7.387, 9.824], [9.706, 1.882, 7.797], [2.47, 0.348, 13.104], [0.651, 5.193, 12.94], [9.93, 6.502, 10.196], [5.014, 4.557, 7.592], [5.271, 0.746, 11.102], [10.426, 5.354, 6.461], [1.465, 5.712, 6.009], [1.395, 4.112, 12.051], [2.113, 9.369, 9.245], [2.702, 5.34, 8.287], [9.16, 3.943, 10.068], [10.083, 3.88, 5.905], [2.054, 1.368, 10.593], [9.359, 0.531, 8.631], [7.016, 2.098, 5.782], [4.957, 0.007, 5.883], [5.346, 5.989, 5.333], [6.513, 0.741, 8.252], [1.21, 9.049, 7.915], [5.143, 7.518, 5.943], [9.977, 2.309, 6.251], [7.286, 6.558, 10.323], [8.532, 10.335, 12.719], [0.975, 2.585, 12.491], [9.336, 6.486, 5.966], [7.905, 10.429, 8.27], [4.153, 0.045, 10.137], [2.366, 6.455, 7.16], [0.948, 1.643, 5.916], [5.655, 10.29, 12.274], [6.256, 1.234, 9.791], [7.331, 5.355, 7.03], [0.377, -0.082, 11.816], [8.602, 1.874, 5.442], [4.146, 3.604, 9.84], [1.222, 7.476, 7.705], [6.362, 3.542, 5.382], [3.753, 7.246, 6.806], [2.174, 0.802, 6.596], [5.791, 6.322, 10.998], [5.979, 4.816, 6.311], [10.334, 9.829, 8.19], [5.356, 10.391, 7.481], [4.13, 4.898, 8.908], [1.809, 9.721, 6.568], [5.338, 7.393, 12.026], [4.391, 3.694, 11.484], [3.577, 0.885, 5.775], [9.255, 0.858, 10.192], [8.931, 4.982, 16.253], [9.318, 10.199, 11.373], [8.545, 7.534, 8.161], [7.854, 5.08, 21.807], [0.525, 4.07, 18.599], [2.603, 6.199, 22.104], [4.407, 0.403, 18.277], [9.375, 0.494, 16.32], [9.605, 0.947, 22.105], [2.672, 8.787, 19.018], [7.852, 7.606, 21.615], [3.602, 6.633, 17.432], [4.353, 3.615, 23.204], [4.344, 2.359, 21.621], [6.103, 7.572, 23.567], [2.602, 0.95, 22.105], [8.949, 8.472, 15.711], [6.105, 6.198, 22.099], [4.352, 8.864, 23.202], [2.606, 4.765, 23.634], [7.117, 1.408, 17.655], [5.907, 9.094, 19.8], [0.85, 7.605, 21.618], [7.521, 7.758, 19.448], [6.18, -0.41, 17.775], [2.025, 7.492, 16.224], [6.106, 4.763, 23.628], [0.851, 2.356, 21.623], [3.115, 1.485, 16.318], [4.274, 2.068, 19.463], [6.104, 0.948, 22.104], [9.604, 2.32, 23.576], [2.6, 7.572, 23.573], [6.103, 10.012, 23.63], [2.604, 10.014, 23.632], [4.352, -0.167, 21.812], [7.852, 2.356, 21.62], [5.762, 7.916, 17.816], [4.977, 7.701, 16.005], [9.443, 5.271, 18.202], [0.94, 7.753, 19.55], [2.393, 5.005, 18.288], [3.437, 7.245, 14.704], [0.925, 6.518, 17.866], [0.853, 8.861, 23.202], [7.854, 8.86, 23.201], [9.604, 10.01, 23.632], [4.748, 3.144, 17.778], [0.724, 7.899, 12.994], [6.104, 1.43, 20.057], [7.879, 2.07, 19.397], [9.574, 6.518, 19.928], [7.854, -0.169, 21.814], [4.422, 7.671, 19.43], [2.472, -0.084, 17.652], [9.602, 7.569, 23.57], [0.965, 2.266, 19.459], [2.773, 3.491, 19.522], [7.855, 3.614, 23.2], [6.047, 6.422, 19.959], [9.602, 4.763, 23.63], [1.0, 1.216, 17.871], [0.854, 3.612, 23.207], [2.574, 1.013, 19.965], [6.102, 2.323, 23.572], [7.998, 9.476, 18.382], [0.854, -0.171, 21.812], [0.855, 5.078, 21.814], [2.602, 2.323, 23.577], [9.605, 6.197, 22.1], [4.345, 7.608, 21.618], [9.64, 1.391, 19.954], [4.352, 5.082, 21.813], [8.098, 3.891, 18.728], [10.431, 9.204, 18.935], [4.476, 0.676, 14.509], [0.613, 6.538, 15.207], [3.441, 9.137, 16.321], [2.724, 4.144, 16.523], [2.698, 6.34, 19.955], [10.478, 10.042, 14.379], [5.957, 9.528, 15.724], [8.264, 6.887, 17.724], [7.092, 3.683, 9.584], [6.939, 3.464, 16.408], [8.964, 6.608, 13.767], [7.126, 8.582, 13.472], [5.69, 4.724, 11.559], [4.894, 2.977, 15.175], [8.413, 6.689, 15.694], [0.976, 9.207, 16.512], [9.553, 9.566, 17.208], [3.026, 8.249, 12.575]]}, "run_times": ["melt and quench of 2 cells with the learned potential PET-MAD, 64 runs (162 atoms): 2,042 to 5,028 s each on 4 vCPUs (AMD EPYC, Intel Xeon).", "r²SCAN relaxation, 128 runs (162 atoms): 118 to 1,230 s each on 16 vCPUs (AMD EPYC, Intel Xeon).", "HSE06 single point, 4 runs (162 atoms): 370 to 527 s each on 16 vCPUs (AMD EPYC)."]}